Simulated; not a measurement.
{"material": "amorphous SiO₂/largely crystalline HfO₂ with an oxide layer of 50% Lu and 50% Pa", "family": "dipole layers between amorphous silica and largely crystalline hafnia", "design": {"dopant": "Lu", "codopant": "Pa", "share": 50}, "added_cations_1e14_per_cm2": {"Lu": 3.63, "Pa": 3.63}, "method": "Learned potentials made this structure. NEP89 quenched the two films, and PET-MAD relaxed them, and then, with every mass set to 25 u, melted the middle of the stack at 5000 K, held it at 3200 K for 4.5 ps, cooled it to 1400 K in 9 ps and then to 100 K, and relaxed it. r²SCAN at 500 eV (PAW, Γ point, dipole correction) then relaxed it for up to 12 steps, towards 0.12 eV/Å. Atoms tagged 0 stayed where the potentials put them, and those tagged 2 moved as one body. The undoped stacks' and crystalline oxides' values were calculated beforehand in the DFT code, with the same PAW files. A threshold shift is the vacuum step of a blank, which is the same stack with a layer of HfO₂, less this stack's.", "check_against_measurements": "This method missed its check: for six elements, differences between mean shifts were 0.32 V off, where 0.25 was allowed and predicting no change gives 0.44. That supports a large change's direction, and not its size. The other quantities are unchecked. No measured shift was compared for Lu. No measured shift was compared for Pa.", "limits": "There is no silicon channel, gate metal or fixed charge, and the layer was put at the interface by hand. The potentials have no explicit long-range electrostatics. PET-MAD's energies favour large dipoles more than r²SCAN's do, so it probably exaggerates differences between layers. The slab's free faces can set its gap. The melt's height is fixed by an assumed volume for each oxide, which the added thickness mostly repeats.", "note": "This is one small glass. Its step scatters from glass to glass by 0.6 to 1.2 V, depending on the layer, so only the mean of many is a prediction. A state's shares are as the DFT code divides it among the atoms, and another division would give other shares.", "zero_of_the_shifts": "The blank only adds HfO₂ to HfO₂, which should shift nothing, yet its vacuum step lies 0.26 ± 0.05 V from that of the stack with no layer, for an unknown cause. So the zero of these shifts is unsure by about that much, and those from the blank were mostly more negative than the measured ones.", "threshold_shift_of_all_cells_V": {"mean": 0.011, "standard_error": 0.061, "cells": 128, "mean_from_the_stack_with_no_layer": 0.276}, "r2SCAN": {"vacuum_step_hafnia_less_silica_eV": -0.876, "slab_gap_eV": 2.829, "highest_filled_state_shares": {"O": 0.95, "Si": 0.0, "Hf": 0.03, "Pa": 0.01, "Lu": 0.01}, "lowest_empty_state_shares": {"O": 0.09, "Si": 0.0, "Hf": 0.0, "Pa": 0.9, "Lu": 0.0}, "threshold_shift_V": -1.123, "largest_force_left_eV_per_angstrom": 0.115, "dopants": {"Lu": {"effective_coordination_number": 4.67, "oxygen_bond_angstrom": 2.172, "share_of_its_oxygens_on_Si": 0.4, "share_of_its_oxygens_on_Hf": 0.33}, "Pa": {"effective_coordination_number": 5.11, "oxygen_bond_angstrom": 2.166, "share_of_its_oxygens_on_Si": 0.33, "share_of_its_oxygens_on_Hf": 0.33}}, "Si_O_Si_bridges": 43, "oxygens_on_one_Si": 10, "O_O_bonds": 0}, "HSE06_on_that_structure": {"vacuum_step_hafnia_less_silica_eV": -0.974, "slab_gap_eV": 4.299}, "structure_from_the_learned_potentials": {"cell_angstrom": [10.5, 10.5, 29.0], "elements": "O O O O Si O O Si O O O Si O O Si O O Si O O O O O O O O O O Si O Si O Si O O Si O Si O O O O Si O Si O O Si O O Si Si Si O O Si O O O O O Si Si O Si Si O Si Si Si O O O O O O O O O O O Hf Hf O Hf Hf O O O O O O O O O O O O O Hf O Hf O Hf O O O Hf O O O O Hf O O O O O Hf O Hf O Hf Hf Hf Hf Hf Hf Hf Hf O O O Hf Hf O O Hf O O O Hf O Hf O O O Pa O O O Pa O O Pa O Lu O O O O Lu Lu Lu Pa O O O", "tags": "101111010100111100110011010010011000100010010101010101110000000101001001112111112221212111222121222222121211122211112212112111112122122222221112111111111111111111111111", "positions_angstrom": [[0.899, 1.737, 9.783], [8.316, 8.392, 5.233], [5.311, 5.824, 13.048], [2.26, 4.751, 12.959], [1.956, 3.362, 12.19], [9.239, 6.957, 12.372], [6.318, 6.711, 5.055], [4.167, 3.562, 10.129], [1.421, 1.264, 5.308], [6.455, 0.532, 10.123], [6.534, 1.057, 5.733], [5.37, 5.598, 5.746], [4.085, 9.886, 10.006], [4.264, 4.913, 9.22], [8.19, 6.374, 11.297], [2.534, 2.166, 13.091], [9.181, 1.003, 5.375], [1.27, 0.757, 8.605], [8.972, 1.297, 10.777], [0.299, 3.089, 11.858], [0.269, 9.429, 5.509], [5.67, 9.144, 5.541], [6.893, 7.347, 11.226], [3.292, 7.507, 8.888], [2.613, 5.385, 7.349], [6.439, 3.363, 13.457], [7.86, 4.992, 7.911], [8.038, 2.604, 7.091], [6.099, 4.56, 12.421], [3.978, 0.631, 5.509], [2.709, 4.539, 5.965], [7.604, 4.937, 11.846], [2.13, 8.482, 12.8], [3.137, 3.019, 6.262], [5.168, 0.045, 7.807], [8.206, 8.943, 8.133], [1.558, 9.726, 9.145], [0.126, 0.5, 5.892], [1.202, 4.577, 5.373], [2.591, 0.856, 7.679], [5.25, 3.775, 11.289], [9.595, 8.329, 7.555], [6.825, 8.054, 5.816], [2.284, 8.417, 11.185], [2.78, 1.459, 6.178], [4.491, 2.108, 9.418], [8.992, 4.563, 5.571], [10.205, 6.743, 13.665], [10.44, 6.802, 5.581], [2.676, 3.474, 10.734], [10.389, 5.257, 6.054], [2.808, 8.86, 9.737], [3.793, 6.082, 8.19], [9.009, 6.126, 9.899], [9.491, 3.583, 9.585], [7.908, 0.023, 10.68], [3.939, 5.173, 5.078], [8.042, 10.459, 7.568], [7.034, 8.044, 7.445], [0.086, 0.824, 7.504], [4.993, 6.322, 7.147], [9.786, 8.22, 5.939], [7.77, 4.099, 6.561], [8.34, 9.257, 9.716], [9.235, 4.966, 8.78], [5.03, 0.564, 9.335], [6.305, 4.276, 5.903], [5.329, 0.082, 6.184], [10.127, 2.432, 10.507], [7.97, 1.132, 6.456], [10.423, 5.112, 7.688], [7.745, 9.927, 12.164], [5.719, 2.542, 16.131], [9.708, 3.303, 20.369], [5.671, 6.92, 23.891], [9.845, 6.939, 20.378], [1.209, 4.219, 19.236], [6.883, 6.794, 19.548], [9.779, 0.048, 20.246], [4.151, 3.872, 20.226], [8.434, 1.669, 22.129], [1.714, 8.666, 23.518], [4.3, 10.417, 22.418], [10.372, 6.29, 17.533], [9.548, 3.419, 22.418], [5.892, 5.029, 19.719], [5.712, 5.164, 21.935], [6.81, 3.223, 19.748], [4.954, 0.048, 13.09], [7.087, 9.93, 19.513], [8.113, 6.915, 23.944], [2.861, 10.417, 23.942], [3.185, 5.167, 22.13], [4.695, 1.457, 18.342], [0.42, 6.919, 23.89], [3.263, 5.351, 17.966], [5.671, 3.416, 23.893], [0.463, 8.665, 21.933], [2.862, 3.416, 23.945], [1.713, 5.166, 23.517], [8.113, 10.416, 23.942], [6.966, 8.666, 23.519], [1.982, 7.172, 19.42], [1.714, 1.664, 23.518], [1.823, 6.918, 15.879], [0.462, 5.167, 21.931], [1.806, 10.334, 19.974], [0.658, 8.615, 19.889], [4.414, 6.688, 20.307], [3.184, 1.668, 22.129], [8.436, 8.666, 22.129], [8.433, 5.168, 22.128], [8.841, 10.484, 18.28], [8.763, 4.449, 18.076], [9.844, 8.672, 18.453], [4.457, 8.713, 18.251], [8.112, 3.418, 23.945], [5.712, 1.659, 21.936], [3.159, 7.315, 17.389], [0.461, 1.658, 21.934], [0.14, 8.082, 16.657], [8.461, 3.428, 15.771], [6.964, 1.665, 23.52], [5.795, 8.397, 19.797], [3.262, 10.479, 18.634], [2.723, 5.314, 19.906], [0.554, 1.772, 19.74], [9.942, 5.155, 19.46], [4.299, 3.418, 22.422], [6.108, 1.3, 19.701], [2.862, 6.916, 23.943], [5.712, 8.664, 21.935], [10.076, 1.497, 18.1], [9.55, 10.418, 22.416], [6.964, 5.166, 23.52], [3.184, 8.667, 22.128], [0.421, 3.419, 23.887], [4.3, 6.919, 22.419], [5.672, 10.418, 23.891], [0.42, 10.417, 23.89], [3.385, 1.228, 15.775], [7.247, 3.291, 17.42], [7.25, 1.056, 14.452], [9.55, 6.917, 22.416], [10.073, 5.277, 14.306], [4.552, 10.347, 20.3], [2.243, 1.824, 18.482], [5.193, 1.641, 14.42], [5.774, 4.589, 17.791], [9.814, 7.905, 14.75], [1.893, 9.054, 17.472], [5.838, 8.596, 12.672], [1.216, 7.165, 13.162], [6.866, 8.554, 14.279], [3.346, 3.104, 17.04], [9.263, 9.784, 16.399], [8.525, 2.741, 13.875], [3.882, 4.052, 15.203], [3.636, 8.009, 13.305], [7.36, 1.378, 18.024], [1.451, 3.221, 16.125], [8.705, 9.936, 14.348], [10.235, 4.518, 16.296], [1.508, 1.128, 14.555], [3.369, 5.947, 14.356], [4.396, 6.898, 15.855], [1.614, 9.777, 13.548], [9.94, 1.214, 14.103]]}, "structure_after_r2SCAN": {"cell_angstrom": [10.5, 10.5, 29.0], "elements": "O O O O Si O O Si O O O Si O O Si O O Si O O O O O O O O O O Si O Si O Si O O Si O Si O O O O Si O Si O O Si O O Si Si Si O O Si O O O O O Si Si O Si Si O Si Si Si O O O O O O O O O O O Hf Hf O Hf Hf O O O O O O O O O O O O O Hf O Hf O Hf O O O Hf O O O O Hf O O O O O Hf O Hf O Hf Hf Hf Hf Hf Hf Hf Hf O O O Hf Hf O O Hf O O O Hf O Hf O O O Pa O O O Pa O O Pa O Lu O O O O Lu Lu Lu Pa O O O", "tags": "101111010100111100110011010010011000100010010101010101110000000101001001112111112221212111222121222222121211122211112212112111112122122222221112111111111111111111111111", "positions_angstrom": [[0.847, 1.714, 9.781], [8.316, 8.392, 5.233], [5.415, 5.687, 13.073], [2.311, 4.519, 12.988], [1.935, 3.2, 12.144], [9.259, 6.762, 12.383], [6.318, 6.711, 5.055], [4.149, 3.533, 10.107], [1.421, 1.264, 5.308], [6.438, 0.496, 10.149], [6.534, 1.057, 5.733], [5.37, 5.598, 5.746], [4.072, 9.884, 9.996], [4.257, 4.899, 9.222], [8.214, 6.279, 11.265], [2.465, 1.914, 12.939], [9.181, 1.003, 5.375], [1.27, 0.757, 8.605], [8.917, 1.276, 10.82], [0.257, 3.029, 11.854], [0.269, 9.429, 5.509], [5.67, 9.144, 5.541], [6.932, 7.258, 11.187], [3.301, 7.502, 8.899], [2.613, 5.385, 7.349], [6.541, 3.222, 13.384], [7.86, 4.992, 7.911], [8.038, 2.604, 7.091], [6.165, 4.435, 12.378], [3.978, 0.631, 5.509], [2.709, 4.539, 5.965], [7.616, 4.813, 11.708], [2.178, 8.256, 12.827], [3.137, 3.019, 6.262], [5.168, 0.045, 7.807], [8.206, 8.943, 8.133], [1.558, 9.727, 9.164], [0.126, 0.5, 5.892], [1.202, 4.577, 5.373], [2.591, 0.856, 7.679], [5.212, 3.698, 11.296], [9.595, 8.329, 7.555], [6.825, 8.054, 5.816], [2.321, 8.385, 11.211], [2.78, 1.459, 6.178], [4.502, 2.096, 9.384], [8.992, 4.563, 5.571], [10.268, 6.485, 13.629], [10.44, 6.802, 5.581], [2.649, 3.408, 10.688], [10.389, 5.257, 6.054], [2.803, 8.852, 9.754], [3.793, 6.082, 8.19], [9.058, 6.135, 9.876], [9.456, 3.565, 9.577], [7.884, -0.033, 10.706], [3.939, 5.173, 5.078], [8.042, 10.459, 7.568], [7.034, 8.044, 7.445], [0.086, 0.824, 7.504], [4.993, 6.322, 7.147], [9.786, 8.22, 5.939], [7.77, 4.099, 6.561], [8.347, 9.246, 9.708], [9.235, 4.966, 8.78], [5.027, 0.547, 9.337], [6.305, 4.276, 5.903], [5.329, 0.082, 6.184], [10.071, 2.402, 10.495], [7.97, 1.132, 6.456], [10.423, 5.112, 7.688], [7.74, 9.794, 12.152], [5.769, 2.188, 16.132], [9.842, 2.898, 20.309], [5.806, 6.503, 23.832], [9.977, 6.532, 20.311], [1.34, 3.804, 19.172], [6.994, 6.401, 19.489], [9.9, -0.371, 20.185], [4.249, 3.468, 20.143], [8.569, 1.251, 22.069], [1.849, 8.248, 23.458], [4.435, 10.0, 22.359], [10.522, 5.922, 17.471], [9.682, 3.001, 22.359], [5.997, 4.64, 19.662], [5.847, 4.746, 21.876], [6.917, 2.838, 19.683], [4.995, -0.214, 13.082], [7.184, 9.539, 19.45], [8.248, 6.497, 23.884], [2.996, 9.999, 23.882], [3.32, 4.75, 22.07], [4.779, 1.084, 18.3], [0.555, 6.501, 23.83], [3.36, 4.957, 17.932], [5.806, 2.999, 23.834], [0.598, 8.247, 21.873], [2.996, 2.999, 23.886], [1.848, 4.749, 23.458], [8.247, 9.998, 23.882], [7.101, 8.248, 23.459], [2.104, 6.783, 19.388], [1.849, 1.247, 23.458], [1.941, 6.605, 15.822], [0.597, 4.75, 21.872], [1.92, 9.941, 19.959], [0.74, 8.219, 19.826], [4.529, 6.283, 20.245], [3.319, 1.25, 22.07], [8.571, 8.248, 22.069], [8.568, 4.75, 22.068], [8.931, 10.107, 18.249], [8.894, 4.051, 18.012], [9.908, 8.279, 18.391], [4.548, 8.324, 18.213], [8.247, 3.001, 23.886], [5.847, 1.241, 21.876], [3.232, 6.945, 17.404], [0.596, 1.24, 21.874], [0.224, 7.745, 16.614], [8.56, 3.104, 15.698], [7.099, 1.247, 23.46], [5.907, 7.998, 19.744], [3.36, 10.092, 18.628], [2.815, 4.914, 19.888], [0.68, 1.375, 19.673], [10.064, 4.745, 19.4], [4.434, 3.0, 22.362], [6.21, 0.915, 19.638], [2.996, 6.499, 23.884], [5.847, 8.247, 21.876], [10.166, 1.122, 18.064], [9.685, 10.0, 22.357], [7.099, 4.749, 23.46], [3.319, 8.249, 22.069], [0.556, 3.001, 23.828], [4.434, 6.501, 22.359], [5.807, 10.0, 23.832], [0.555, 9.999, 23.83], [3.536, 1.013, 15.612], [7.359, 2.921, 17.355], [7.281, 0.886, 14.336], [9.685, 6.5, 22.357], [10.147, 5.004, 14.247], [4.68, 9.949, 20.247], [2.34, 1.404, 18.374], [5.282, 1.514, 14.315], [5.876, 4.209, 17.736], [9.879, 7.624, 14.726], [1.964, 8.68, 17.486], [5.846, 8.406, 12.692], [1.268, 6.915, 13.094], [6.92, 8.375, 14.279], [3.504, 2.768, 17.03], [9.37, 9.491, 16.353], [8.637, 2.518, 13.757], [3.99, 3.74, 15.15], [3.68, 7.738, 13.28], [7.46, 1.008, 17.966], [1.574, 2.865, 16.072], [8.743, 9.696, 14.335], [10.352, 4.171, 16.229], [1.561, 0.931, 14.535], [3.461, 5.681, 14.361], [4.482, 6.552, 15.872], [1.665, 9.497, 13.666], [9.999, 0.954, 14.04]]}, "run_times": ["melt and quench of 2 cells with the learned potential PET-MAD, 64 runs (168 atoms): 2,762 to 5,632 s each on 4 vCPUs (AMD EPYC, Intel Xeon).", "r²SCAN relaxation, 128 runs (168 atoms): 359 to 2,607 s each on 16 vCPUs (AMD EPYC, Intel Xeon).", "HSE06 single point, 4 runs (168 atoms): 468 to 1,078 s each on 16 vCPUs (AMD EPYC, Intel Xeon)."]}